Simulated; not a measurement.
{"step": "N2H4* → 2 NH2*", "covered_by": "Cl*, 6 in the cell, or 5.9 a nm²", "face": "Ru(0001)", "about": "Part of a network of reactions for the thermal atomic layer deposition of Ru on itself. The slab was cut from the crystal at rev-vdW-DF2's lattice (a = 2.711, c = 4.276 Å), and is 6.4 Å thick, with its lowest 50% of atoms held. In rev-vdW-DF2's tests of this slab with Cl, CO and an adatom, a finer k-mesh than the energies' moved an energy of adsorption by up to 0.01 eV (0.5%), a wider cell (where the site was the same) by 0.01 eV (0.6%), and more held layers by 0.07 eV (3.3%), where the percentages are of those energies' mean size.", "method": "Plane-wave PAW DFT in our DFT code. rev-vdW-DF2 made the structures and vibrations, from starts that learned potentials proposed, and r²SCAN+rVV10, optB88-vdW and RPBE are single points on those structures. optB88-vdW is close kin to rev-vdW-DF2, so their agreement shows little. RPBE has no dispersion, so it binds large fragments too weakly, to the slab and to each other. A star marks what is adsorbed. Energies are electronic, with no zero-point energy unless they say so. PET-MAD ran with D3 dispersion. The slab is Ru64, with its lowest 32 atoms held, in a cell of 1.02 nm² by 22.5 Å, with a dipole correction. Its k-mesh is 2×2 shifted for structures and 3×3 shifted for energies, which are extrapolated from a Gaussian smearing of 0.2 eV. Each energy had a search for lower electronic states. rev-vdW-DF2's also tested for a magnet, and the other methods have spin only where it found one. In a bond or a structure the slab's atoms are marked (s) and the layer's (l), and z is from the slab's highest atom under the layer alone. Atoms count as bonded within 1.22 times the sum of their covalent radii plus 0.1 Å, and hollows of different stacking aren't told apart. Wavenumbers are with the slab held still, so by the reduced mass the stretch of a bond to one of its atoms is too low, by up to about half where that atom is much the lighter. The layer is held still too, so the stretch of a heavy atom's bond to one of its light atoms can be several times too low. The layer's copies are spectators, and whatever the equation names is added to them. Every structure has that same count, which stay whole on the slab but are arranged anew, and its energy is taken against the layer alone, as its own search arranged it, which needn't be the lowest way. What is added can squeeze the spectators into the rest of a small cell, which can cost more than on a wide face at this coverage. Only a metal atom that is added, bare or in a complex, may bond to spectators, and not if one of its ligands is their like. Any other bond to one counts as another species, and so as another step. Whether such a layer would form, or last at a process's temperature, isn't tested here. Each reactant and product is at its lowest found, in a cell of its own with the whole layer.", "the_layer_alone_in_rev-vdW-DF2": {"copies_by_their_bonds": {"Cl to 3 Ru": 4, "Cl to 2 Ru": 2}}, "search": "The learned potential PET-MAD began 18 scans and 40 guesses with the bonds half made, tried tops in 64 further arrangements of the spectators, and refined the lowest. DFT tried 3 of its lowest paths, and a lower one may exist. Moves between sites, of the spectators too, are taken to be faster than the step.", "known_errors": ["Against 15 barriers of small molecules on Ru, Rh, Ir and NiAl, derived from measurements (three are those of functionals that match molecular beams, one of them RPBE), the mean absolute error was 0.41 eV (46% of the mean size) in rev-vdW-DF2, 0.50 (55%) in r²SCAN+rVV10, 0.35 (39%) in optB88-vdW and 0.16 (18%) in RPBE. On average rev-vdW-DF2 put the 7 from the gas 0.56 eV (77%) too low, the 5 splittings on the surface 0.29 eV (31%) too low and the 3 recombinations 0.28 eV (22%) too high. In rev-vdW-DF2, 29 differences between them of over 0.2 eV (0.87 on average) were 58% off, and 86% had the right sign. So rev-vdW-DF2 missed our pass mark (0.2 eV and 25%, with differences under 50% off and 85% right in sign). RPBE met it. Trends between faces are barely tested. No measured case had a halogen, a precursor or a large ligand, or was on Mo or a silicide.", "That check is of clean faces. Among spectators only two values were checked, water's binding among O on Ru and CO's barrier to burning among O on Rh (with 0.44 of a layer, against the measured 0.5), and the mean absolute error was 0.18 eV (20% of the mean size) in rev-vdW-DF2, 0.33 (37%) in r²SCAN+rVV10, 0.18 (21%) in optB88-vdW and 0.27 (30%) in RPBE. These are too few for a pass.", "A lower arrangement may exist. A fragment that is no step's reactant has seldom had such a start.", "Of 161 random states and tops on covered faces, a search twice as long from another seed found one lower by over 0.1 eV for 29 (18%), by 1.12 eV at most, and only a higher one for 25. It found one for 1 of the 2 that had none.", "In 14 random cases with no spin in the narrower cells, VASP's r²SCAN+rVV10 gave the saddles' heights over their two ends within 0.008 eV of this program's on average (1.0% of their mean size), and 0.04 eV at worst."], "outcome": "The top is a saddle that was converged on DFT's forces, with a negative curvature along its mode. DFT relaxations from its two sides gave the structures before and after it. Those could stop at 0.05 eV/Å, so either may be a shelf and no true minimum.", "top_above_the_reactants_eV": {"covered": {"rev-vdW-DF2": 0.49, "r²SCAN+rVV10": 0.62, "optB88-vdW": 0.46, "RPBE": 0.54, "range": "0.16 eV, 30% of their mean size (0.16 eV without RPBE)"}, "clean": {"rev-vdW-DF2": 0.31, "r²SCAN+rVV10": 0.4, "optB88-vdW": 0.26, "RPBE": 0.29}}, "top_above_the_free_molecule_eV": {"covered": {"rev-vdW-DF2": -1.33, "r²SCAN+rVV10": -1.41, "optB88-vdW": -1.45, "RPBE": -0.35, "range": "1.10 eV, 97% of their mean size (0.12 eV without RPBE)", "signs": "agree"}, "clean": {"rev-vdW-DF2": -1.43, "r²SCAN+rVV10": -1.51, "optB88-vdW": -1.41, "RPBE": -0.49}}, "top_above_the_products_eV": {"covered": {"rev-vdW-DF2": 1.58, "r²SCAN+rVV10": 1.72, "optB88-vdW": 1.58, "RPBE": 1.55, "range": "0.17 eV, 11% of their mean size (0.14 eV without RPBE)"}, "clean": {"rev-vdW-DF2": 1.96, "r²SCAN+rVV10": 2.16, "optB88-vdW": 1.94, "RPBE": 1.89}}, "reaction_energy_eV": {"covered": {"rev-vdW-DF2": -1.08, "r²SCAN+rVV10": -1.09, "optB88-vdW": -1.13, "RPBE": -1.02, "range": "0.11 eV, 10% of their mean size (0.05 eV without RPBE)", "signs": "agree"}, "clean": {"rev-vdW-DF2": -1.65, "r²SCAN+rVV10": -1.76, "optB88-vdW": -1.67, "RPBE": -1.59}}, "rise_of_the_top_from_the_clean_face_eV": {"rev-vdW-DF2": 0.09, "r²SCAN+rVV10": 0.1, "optB88-vdW": -0.03, "RPBE": 0.14, "range": "0.17 eV, of values near zero (0.13 eV without RPBE)", "signs": "too near zero to tell"}, "rates": {"about": "By transition-state theory, at kT/h over the highest in free energy of the top and the two sides, with no tunnelling, diffusion or count of equivalent paths. Where two fragments meet, a constant is per site, and is to be multiplied by both coverages. The adsorbate's atoms vibrate harmonically on a rigid slab, with imaginary modes and those under 50 cm⁻¹ raised to that, which understates the entropy of what is loosely bound. They leave out the layer's own vibrations and the entropy of its arrangements.", "°C": [200, 300, 400], "forward": {"rev-vdW-DF2_zero_point_change_to_the_top_eV": -0.12, "rev-vdW-DF2_prefactor_over_the_top_at_300_°C_per_s": "8.6e+12", "log10_rate_constant_per_s": {"rev-vdW-DF2": [8.9, 9.7, 10.2], "r²SCAN+rVV10": [7.5, 8.5, 9.2], "optB88-vdW": [9.3, 10.0, 10.5], "RPBE": [8.4, 9.3, 9.9], "range": [1.8, 1.5, 1.3], "range_without_RPBE": [1.8, 1.5, 1.3]}}, "backward": {"rev-vdW-DF2_zero_point_change_to_the_top_eV": -0.04, "rev-vdW-DF2_prefactor_over_the_top_at_300_°C_per_s": "1.2e+13", "log10_rate_constant_per_s": {"rev-vdW-DF2": [-3.4, -0.5, 1.6], "r²SCAN+rVV10": [-4.8, -1.7, 0.6], "optB88-vdW": [-3.4, -0.5, 1.6], "RPBE": [-3.1, -0.2, 1.8], "range": [1.7, 1.5, 1.2], "range_without_RPBE": [1.4, 1.2, 1.0]}}, "from_the_gas": {"about": "Of an ideal gas that is trapped at every collision, and then either leaves or takes this step, on 15 sites a nm². It assumes a free way to where the path begins, which may be a ready hole in the layer, so the real chance may be orders of magnitude lower.", "collisions_per_site_and_s_at_10_Pa": [14000.0, 13000.0, 12000.0], "log10_chance_per_collision_if_the_way_in_is_free": {"rev-vdW-DF2": [0.0, 0.0, 0.0], "r²SCAN+rVV10": [0.0, 0.0, 0.0], "optB88-vdW": [0.0, 0.0, 0.0], "RPBE": [-0.7, -1.3, -1.6], "range": [0.7, 1.3, 1.6], "range_without_RPBE": [0.0, 0.0, 0.0]}}}, "in_rev-vdW-DF2": {"apart": {"N2H4*": "N to 1 Ru (×2)", "NH2*": "N to 2 Ru"}, "along_the_path": {"before": {"eV_against_the_top_on_the_structures_mesh": -0.51, "parting_N1–N4_Å": 1.47, "bonded": "N to 1 Ru (×2)"}, "top": {"eV_against_the_top_on_the_structures_mesh": 0.0, "parting_N1–N4_Å": 1.99, "bonded": "N to 1 Ru (×2)"}, "after": {"eV_against_the_top_on_the_structures_mesh": -0.33, "parting_N1–N4_Å": 2.81, "bonded": "N to 1 Ru (×2)"}}, "at_the_top": {"bonds_to_the_slab_Å": {"N1–Ru(s)": [2.01], "N4–Ru(s)": [2.02]}, "own_bonds_Å": {"N1–H2": 1.03, "N1–H3": 1.03, "N4–H5": 1.03, "N4–H6": 1.03}, "bader_charge_e": -0.09, "bader_charges_e": {"N1": -0.82, "H2": 0.41, "H3": 0.38, "N4": -0.82, "H5": 0.39, "H6": 0.38}, "work_function_eV": {"the_layer_alone": 5.26, "with_it": 4.82}, "wavenumbers_cm-1": "306i 170 199 229 458 466 576 620 753 763 781 838 1444 1466 3247 3319 3406 3432", "to_the_nearest_spectators_Å": ["H2–Cl(l) 2.39", "H5–Cl(l) 2.61", "H3–Cl(l) 3.19"], "structure_Å": "N1 0.00 0.00 2.03; H2 -0.26 -0.84 2.57; H3 -0.19 0.85 2.58; N4 1.99 -0.01 2.04; H5 2.17 -0.85 2.60; H6 2.19 0.84 2.59; Ru(s) -0.33 -0.04 0.05; Ru(s) 2.31 -0.04 0.05; Cl(l) -1.94 -2.52 2.35; Cl(l) 1.98 -3.39 2.03; Cl(l) 0.87 3.79 1.95"}}, "doubts": ["The barrier to getting through the layer from the gas has no estimate here, and may be what limits this step."], "run_times": ["a search for a fragment's layers with the learned potential PET-MAD (77 atoms): 969 s on 16 vCPUs (AMD EPYC).", "anneals by molecular dynamics, and relaxations with a learned potential, and not DFT (70 atoms): 92 s on one shared H100.", "relaxations with a learned potential, and not DFT (70 atoms): 1 s on one shared H100.", "rev-vdW-DF2 relaxation of a slab in our DFT code, 4 runs (70 atoms): 33 to 39 s each on 16 vCPUs (AMD EPYC).", "rev-vdW-DF2 single point on a slab in our DFT code, with a search for lower electronic states, 3 runs (70 to 76 atoms): 41 to 270 s each on 16 vCPUs (AMD EPYC, Intel Xeon).", "a search for a fragment's poses with the learned potential PET-MAD (70 atoms): 143 s on 16 vCPUs (AMD EPYC).", "a search for a step's saddles with the learned potential PET-MAD, 2 runs (70 to 76 atoms): 739 to 854 s each on 16 vCPUs (AMD EPYC).", "a search for a fragment's poses among spectators with the learned potential PET-MAD (76 atoms): 367 s on 16 vCPUs (Intel Xeon).", "rev-vdW-DF2 search for a saddle and its ends in our DFT code, with the learned potential PET-MAD choosing the steps (76 atoms): 665 s on 16 vCPUs (AMD EPYC).", "r²SCAN+rVV10 single point on a slab in our DFT code, with a search for lower electronic states, 2 runs (70 to 76 atoms): 159 to 165 s each on 16 vCPUs (AMD EPYC, Intel Xeon).", "optB88-vdW single point on a slab in our DFT code, with a search for lower electronic states, 2 runs (70 to 76 atoms): 43 to 136 s each on 16 vCPUs (AMD EPYC, Intel Xeon).", "RPBE single point on a slab in our DFT code, with a search for lower electronic states, 2 runs (70 to 76 atoms): 26 to 118 s each on 16 vCPUs (AMD EPYC, Intel Xeon).", "rev-vdW-DF2 force constants of an adsorbate by finite differences in our DFT code (76 atoms): 651 s on 16 vCPUs (Intel Xeon)."]}